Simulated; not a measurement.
{"formula": "SrMg2CoGa", "space_group": "P4/mmm", "property": "electric field gradients and quadrupole couplings", "method": {"name": "r²SCAN", "program": "dft", "known_error": "In our tests on 74 crystals, none a known magnet or with a U, 83 quadrupole couplings lay typically 10% from the measured ones, but small ones can be far off, and in four salts with nearly degenerate d orbitals Fe's Mössbauer splittings were mostly 1.6 to 3 times too large."}, "notes": ["The gradients are for atoms at rest. Vzz is the tensor's principal value of largest size. A coupling is the size of eQVzz/h, for the isotope's tabulated quadrupole moment Q (Stone, IAEA, INDC(NDS)-0833, 2021).", "The gradients are those of the magnetic state, whose order, uneven filling of the orbitals or slight distortion can give a site a gradient or an asymmetry that the structure's symmetry forbids. Where it makes a site's atoms differ, the largest is given. An NQR line leaves out the hyperfine field of that order, which would split it.", "The remaining notes are on the crystal's structure and ground state.", "r²SCAN puts the magnetic metals Cr, Fe and Co too low in energy beside many of their compounds, so one that has been made can seem unstable, most of all where that element is among its competing phases.", "r²SCAN can give a metal moments that are too large, or that the real one lacks, and can choose the wrong order."], "caution": "Some of these results are doubtful; see the notes after them.", "structure": {"cell": {"a": 4.906, "c": 4.673}, "sites": [["Sr", "1a", 0, 0, 0], ["Mg", "2e", 0, 0.5, 0.5], ["Co", "1d", 0.5, 0.5, 0.5], ["Ga", "1c", 0.5, 0.5, 0]], "relaxed_in": "r²SCAN", "starting_structure": "a calculated one from the Alexandria database"}, "values": {"sites": {"Sr": {"Vzz_1e21_V_per_m2": -1.0, "asymmetry": 0.0, "isotope": "87Sr", "quadrupole_coupling_size_MHz": 7.41, "highest_NQR_line_MHz": 1.24}, "Mg": {"Vzz_1e21_V_per_m2": -3.17, "asymmetry": 0.41, "isotope": "25Mg", "quadrupole_coupling_size_MHz": 15.3, "highest_NQR_line_MHz": 4.44}, "Co": {"Vzz_1e21_V_per_m2": 0.31, "asymmetry": 0.0, "isotope": "59Co", "quadrupole_coupling_size_MHz": 3.19, "highest_NQR_line_MHz": 0.684}, "Ga": {"Vzz_1e21_V_per_m2": -15.3, "asymmetry": 0.0, "Vzz_axis": "along c (towards a neighbouring Co)", "isotope": "69Ga", "quadrupole_coupling_size_MHz": 63.2, "highest_NQR_line_MHz": 31.6}}}, "ground_state": {"method": "r²SCAN", "program": "dft", "energy_above_hull_meV_per_atom": 147, "magnetic_order": "antiferromagnetic"}, "notes_on_the_results": {"notes": ["By Löwdin's projections, Ga's p orbital along the axis of Vzz holds 1.10 electrons, and the two across it 0.91 each on average. These counts move charge from anions to cations, so they compare only between sites with like neighbours, and to about 0.03 electron. In our tests an imbalance of under 0.2 electron followed the gradient poorly.", "At Sr, Mg and Co, a coarser mesh of k-points may change the gradient by up to a quarter, or by 0.04 × 10²¹ V/m² where it is small."]}, "run_times": {"this_property": ["r²SCAN single point with electric field gradients, 2 runs (10 atoms, spin-polarised): 28 s (10×10×10 k-mesh) and 45 s (12×12×12 k-mesh) on 16 vCPUs (AMD EPYC).", "r²SCAN single point (10 atoms, 384 k-points, spin-polarised): 22 s on 16 vCPUs (AMD EPYC).", "Together these used 25 vCPU-minutes."]}}